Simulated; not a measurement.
{"formula": "Ni2GeSi", "space_group": "P2_1/m", "property": "surface energy and work function", "of": {"face": "(1 0 0)", "termination": "half a plane of Ni, with Si at 0.96 Å beneath it as cut"}, "method": {"name": "r²SCAN on a slab", "program": "dft", "known_error": "In our r²SCAN tests, work functions were 0.2 eV too low on average and up to 0.7 (37 faces of 16 crystals), and five elements' mean surface energies within 21% of measurement; compounds' are untested."}, "notes": ["The slab has no spin, so any moment that Ni would take up at the face is left out.", "The surface stress is rough: in our test on one face of a metal, it went from 0.8 to 1.9 N/m with the mesh and the thickness.", "The cut leaves half of one plane on each side, and a face that ends in a whole plane can have very different values.", "The slab is bare and stoichiometric. A learned potential (PET-OMat) chose its cut and starting positions, from which r²SCAN relaxed it. A reconstruction may have been missed, and no other thickness was tried."], "structure": {"cell": {"a": 5.214, "b": 3.381, "c": 5.72, "beta": 90.08}, "sites": [["Ni", "2e", 0.001, 0.25, 0.2977], ["Ni", "2e", 0.5109, 0.25, 0.1806], ["Ge", "2e", 0.6874, 0.25, 0.588], ["Si", "2e", 0.1834, 0.25, 0.9211]], "relaxed_in": "r²SCAN", "starting_structure": "an ordered model of a disordered alloy, made by putting other elements into a structure from the Materials Project or the Crystallography Open Database and relaxing it with the learned potential PET-OMat", "slab": {"atoms": 24, "thickness_A": 15.6, "surface_cell": {"a": 3.38, "b": 5.72, "gamma": 90.0}}}, "values": {"surface_energy_J_per_m2": 2.13, "work_function_eV": 4.56, "tensile_surface_stress_averaged_over_directions_N_per_m": 2.2, "outer_atoms_move_out_from_slab_middle_A": {"Ni": -0.22}}, "ground_state": {"method": "r²SCAN", "program": "dft", "energy_above_hull_meV_per_atom": 33, "magnetic_order": "none"}, "notes_on_the_results": {"notes": ["The cut breaks 20.7 Ni–Ge (2.43 Å), 20.7 Ni–Ni (2.74 to 2.87 Å) and 10.3 Ni–Si (2.36 Å) bonds per nm², for the two new faces together.", "Another cut of this face gives 2.13 J/m², as the mean of its two sides.", "Another cut of this face gives 2.01 J/m², as the mean of its two sides."]}, "run_times": {"this_property": ["The learned potential PET-OMat, first guess at the structure, which DFT may not use (8 atoms): 8 s on 4 vCPUs (Intel Xeon).", "The learned potential PET-OMat, screening and relaxations of candidate slabs, 3 runs (at most 112 atoms): from 53 s (1 face) to 4.3 min (14 faces) on 16 vCPUs (Intel Xeon), summing to 6.1 min.", "r²SCAN relaxation in a fixed cell, 5 runs (cell with vacuum): from 19 s (24 atoms, 55 k-points, 5 steps) to 89 s (48 atoms, 36 k-points, 6 steps) on 16 vCPUs (AMD EPYC), summing to 4.3 min.", "r²SCAN single point, 9 runs: from 14 s (8 atoms, 1,904 k-points) to 1.8 min (48 atoms, 81 k-points, cell with vacuum) on 16 vCPUs (AMD EPYC), summing to 6.9 min.", "Together these used 4.6 vCPU-hours.", "These runs were for 5 cuts of its faces together."]}}